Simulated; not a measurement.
{"formula": "Li3CrV4O8", "space_group": "C2/m", "property": "effective masses", "method": {"name": "r²SCAN+U without spin–orbit coupling or phonons, as the bare bands' conductivity masses, averaged over each edge's carriers at 300 K", "program": "The DFT code and BoltzTraP2 26.3.1", "known_error": "We have no test on magnets, whose masses depend strongly on the functional and the U."}, "notes": ["A carrier's mass is the harmonic mean over directions.", "The distance to the next band is the least at one k-point, among the states within 0.1 eV of the edge.", "The masses are averaged over magnetic domains.", "A density-of-states mass is that of one band with both spins which would hold as many carriers.", "The moments are held in their order, which a real crystal may have lost at 300 K. Another order, even of nearly the same energy, can halve or double a heavy mass.", "These masses can depend strongly on the U, and with the same U two codes differed by a quarter in one of our tests. Real carriers in such a crystal may hop as small polarons, which are left out.", "Coordinates of k are in the reciprocal axes of the conventional cell.", "The remaining notes are on the crystal's structure and ground state.", "In our tests on oxides, the gap in r²SCAN with a U missed measured ones by 0.5 eV on average, and was about as often too wide as too narrow.", "r²SCAN+U can choose the wrong magnetic order, or give one to a crystal that really has none."], "caution": "Some of these results are doubtful; see the notes after them.", "values": {"electron_mass_mₑ": 0.63, "electron_masses_by_direction_mₑ": {"at 27° from the normal to the bc plane": 0.36, "along b": 0.85, "at 8° from [10−1]": 1.2}, "electron_density_of_states_mass_mₑ": 1.3, "effective_density_of_conduction_states_at_300_K_per_cm3": 3.8e+19, "conduction_bottom_at": "zone-boundary point k = (0, 0, 0.5)", "distance_to_the_next_conduction_band_of_its_spin_eV": 1.6, "distance_to_the_conduction_bottom_of_the_other_spin_eV": 0.02, "hole_mass_mₑ": 1.1, "hole_masses_by_direction_mₑ": {"at 21° from the normal to the ab plane": 0.57, "along b": 1.4, "along [10−1]": 4.7}, "hole_density_of_states_mass_mₑ": 2.1, "effective_density_of_valence_states_at_300_K_per_cm3": 7.4e+19, "valence_top_at": "zone-boundary point k = (1, 0, 0)", "distance_to_the_next_valence_band_of_its_spin_eV": 0.28, "distance_to_the_valence_top_of_the_other_spin_eV": 0.14}, "structure": {"cell": {"a": 10.193, "b": 5.965, "c": 5.911, "beta": 125.5}, "sites": [["Li", "2a", 0, 0, 0], ["Li", "4f", 0.25, 0.25, 0.5], ["Cr", "2d", 0, 0.5, 0.5], ["V", "2b", 0, 0.5, 0], ["V", "2c", 0, 0, 0.5], ["V", "4e", 0.25, 0.25, 0], ["O", "4i", 0.25, 0, 0.7617], ["O", "4i", 0.259, 0, 0.2527], ["O", "8j", 0.0043, 0.2594, 0.7439]], "relaxed_in": "r²SCAN+U (U = 1 eV on Cr and 1 eV on V)", "starting_structure": "a calculated one from the Materials Project"}, "ground_state": {"method": "r²SCAN+U", "program": "dft", "energy_above_hull_meV_per_atom": 10, "magnetic_order": "ferrimagnetic"}, "notes_on_the_results": {"notes": ["The gap of these bands, 0.13 eV, is well under HSE06's, 0.82, but HSE06 can overstate the gaps of such compounds, so either may be the nearer.", "The real crystal may be a metal, without these band edges.", "The remaining notes are on the crystal's structure and ground state.", "In its magnetic order, a distortion strains the crystal by up to 0.9% and shifts atoms by up to 0.01 Å, which is averaged out in the structure that is given."]}, "run_times": {"this_property": ["r²SCAN+U single point with band energies, 6 runs (16 atoms, 7×7×7 k-mesh, spin-polarised): from 16 s (bands at 172 k-points) to 59 s (bands at 320 k-points) on 16 vCPUs, summing to 3.8 min.", "BoltzTraP2, band interpolation and Boltzmann transport (16 atoms, 6 bands, 676 irreducible k-points): 18 s on 4 vCPUs (AMD EPYC).", "Together these used 61 vCPU-minutes."]}}